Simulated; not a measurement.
{"formula": "K3Cd2SbO6", "space_group": "C2/m", "property": "point defect", "of": {"defect": "In on Cd's site"}, "method": {"name": "DD-RSH-CAM supercell at one k-point, with the atoms held where r²SCAN left them after a search in PBEsol, and corrected for its size", "program": "VASP 6.6.1, with our DFT code for the band gap and the permittivities, and pydefect 0.10.1 for the correction", "known_error": "Seventeen donors' levels were 0.19 eV from measured ones on average, but the six deeper than 0.1 eV were 0.4 off and the worst 1.7."}, "notes": ["Charges from +1 to −1 were calculated, in a supercell of 60 atoms whose images lie 9.8 Å apart. There, at one mean-value k-point, away from Γ, VASP relaxed ten defect structures with PBEsol, and then, with r²SCAN, the best at each charge that the defect held. A relaxation stops, often at its first step in the second functional, once it is predicted to gain under 4 meV more in the first or 8 meV in the second, and that gain is counted. One that runs out of steps may have up to 50 meV left. The size correction (after Kumagai and Oba) uses a static permittivity of 7.8 to 11.8 by axis.", "Only the nearest neighbours are listed, so longer bonds may be left out.", "The remaining notes are on the crystal's structure and ground state.", "The gap of an oxide of Zn, Cd, In or tetravalent Sn in r²SCAN is often half the real one."], "caution": "Some of these results are doubtful; see the notes after them.", "structure": {"cell": {"a": 5.797, "b": 10.029, "c": 6.353, "beta": 107.64}, "sites": [["K", "2a", 0, 0, 0], ["K", "4g", 0, 0.324, 0], ["Cd", "4h", 0, 0.1659, 0.5], ["Sb", "2d", 0, 0.5, 0.5], ["O", "4i", 0.2735, 0, 0.6895], ["O", "8j", 0.2084, 0.3542, 0.6859]], "relaxed_in": "r²SCAN", "starting_structure": "a calculated one from the Alexandria database"}, "values": {"host_band_gap_eV": 4.9, "stable_charges": [1, 0], "further_charges_may_be_stable": true, "transition_levels": [{"charges": "+1/0", "above_valence_band_eV": 4.86, "below_conduction_band_eV": 0.05, "kind": "shallow donor"}]}, "ground_state": {"method": "r²SCAN", "program": "our DFT code", "energy_above_hull_meV_per_atom": 0, "magnetic_order": "none"}, "notes_on_the_results": {"notes": ["VASP then ran DD-RSH-CAM on two of the defect's structures and on the perfect cell, with the atoms held. Those are the states that were stable in r²SCAN or might become so, and the hybrid hasn't tested any other charge. The valence-band top is the perfect cell's highest level, moved by r²SCAN's step from its k-point to the true top, and the gap of 4.9 eV is DD-RSH-CAM's by our DFT code. These values leave out spin–orbit coupling, which hardly changes the ground state's gap. DD-RSH-CAM's share of exact exchange falls from 100% at short range to 28% at long range, which is the inverse of the crystal's electronic permittivity, and is half way between at 0.3 Å.", "As the Fermi level rises through the gap, the defect's charge goes from +1 to 0. (+1/0) is shallow: no deeper state of its electron was found, and a hydrogen-like model with a calculated band mass of 0.34 free-electron masses binds it by roughly 0.047 eV. No negative state was found to be stable in the gap.", "Counting from the valence-band top, the study from r²SCAN's energies, in HSE06's gap of 3.3 eV, has (+1/0) shallow, about 0.047 eV from the conduction-band bottom by a hydrogen-like model.", "At a charge of +1, it has 6 O at 2.23 Å, where Cd had 6 O at 2.35 Å.", "In DD-RSH-CAM some of the charge is in a band at a charge of 0, so that state is left out.", "At a charge of −1 the extra electrons spread widely from each of the search's usual starting structures that settled in PBEsol, whose conduction band lies too low. So four distorted starting structures were relaxed again at a k-point where that band lies 0.87 eV higher. None gave a settled structure with those electrons localised in the gap. A DX centre isn't ruled out.", "These further numbers aren't settled. A state at a charge of 0 isn't counted, since some of the charge is in a band. If it is counted, then by DD-RSH-CAM's own states, at +1 and 0, (+1/0) lies 0.02 eV inside the conduction band. The energy of so spread an electron depends on the cell. At its one k-point, the perfect crystal's lowest empty level lies 0.71 eV above the conduction-band bottom, and the electron gains up to 0.52 eV by exchange with itself.", "A shallow level's depth isn't the hybrid's own, since the model takes its mass and permittivity from the study in r²SCAN. In our tests on nine oxides of Zn, Cd or main-group metals, DD-RSH-CAM's gap was always wider than the measured one, by 0.7 eV on average. So this gap may be too wide, and levels may lie nearer one edge or both than is given."]}, "run_times": {"this_property": ["Our DFT code, r²SCAN DFPT permittivity and Born charges with their ground state (12 atoms, 100 k-points, further k-points of its own for the field's response): 4 s on one H100 GPU.", "Our DFT code, RPA@r²SCAN dielectric matrix at one q-point with its ground state (12 atoms, 3 k-points, 734 empty bands, 150 eV screening cutoff): 14 s on 16 vCPUs (Intel Xeon).", "Our DFT code, DD-RSH-CAM single point (12 atoms, 63 k-points): 3.6 min on 16 vCPUs (Intel Xeon).", "Our DFT code, DD-RSH-CAM's screened stand-in single point with band energies (12 atoms, 63 k-points, bands at 4 k-points): 76 s on 16 vCPUs (Intel Xeon).", "Our DFT code, r²SCAN single point (12 atoms, 60 k-points): 20 s on 4 vCPUs (Intel Xeon Platinum 8259CL).", "Our DFT code, HSE06 single point with band energies (12 atoms, 63 k-points, bands at 4 k-points): 2.4 min on 16 vCPUs (Intel Xeon).", "Our DFT code, r²SCAN single point with band energies (12 atoms, 5×5×5 k-mesh, bands at 4 k-points): 20 s on 4 vCPUs (Intel Xeon).", "Our DFT code, r²SCAN DFPT Γ-point phonons, permittivity and Born charges with their ground state (12 atoms, 100 k-points, further k-points of its own for the field's response): 39 s on 16 vCPUs (Intel Xeon).", "pydefect, finite-size charge corrections, 13 runs: 2 to 3 s each on 4 vCPUs, summing to 27 s.", "Its runs, timed or not, include those on the perfect crystal, and the semilocal search for the defect's structures."]}}